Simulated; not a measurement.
{"formula": "La2Si2O7", "space_group": "C2/m", "property": "point defect", "of": {"defect": "P on Si's site"}, "method": {"name": "DD-RSH-CAM supercell at one k-point, with the atoms held where r²SCAN left them after a search in PBEsol, and corrected for its size", "program": "VASP 6.6.1, with our DFT code for the band gap and the permittivities, and pydefect 0.10.1 for the correction", "known_error": "Seventeen donors' levels were 0.19 eV from measured ones on average, but the six deeper than 0.1 eV were 0.4 off and the worst 1.7."}, "notes": ["Charges from +1 to −1 were calculated, in a supercell of 66 atoms whose images lie 9.5 Å apart. There, at one mean-value k-point, away from Γ, VASP relaxed twelve defect structures with PBEsol, and then, with r²SCAN, the best at each charge that the defect held. A relaxation stops, often at its first step in the second functional, once it is predicted to gain under 4 meV more in the first or 8 meV in the second, and that gain is counted. One that runs out of steps may have up to 50 meV left. The size correction (after Kumagai and Oba) uses a static permittivity of 9.8 to 11.5 by axis.", "VASP then ran DD-RSH-CAM on four of the defect's structures and on the perfect cell, with the atoms held. Those are the states that were stable in r²SCAN or might become so, and the hybrid hasn't tested any other charge. The valence-band top is the perfect cell's highest level, moved by r²SCAN's step from its k-point to the true top, and the gap of 8.1 eV is DD-RSH-CAM's by our DFT code. DD-RSH-CAM's share of exact exchange falls from 100% at short range to 32% at long range, which is the inverse of the crystal's electronic permittivity, and is half way between at 0.3 Å.", "Only the nearest neighbours are listed, so longer bonds may be left out.", "In our tests on nine oxides of Zn, Cd or main-group metals, DD-RSH-CAM's gap was always wider than the measured one, by 0.7 eV on average. So this gap may be too wide, and levels may lie nearer one edge or both than is given.", "The remaining notes are on the crystal's structure and ground state.", "The gap in r²SCAN is typically 20 to 30% too narrow, by our tests."], "caution": "Some of these results are doubtful; see the notes after them.", "values": {"host_band_gap_eV": 8.13, "stable_charges": [1, -1], "transition_levels": [{"charges": "+1/-1", "above_valence_band_eV": 6.66, "below_conduction_band_eV": 1.47}]}, "structure": {"cell": {"a": 7.269, "b": 9.497, "c": 4.771, "beta": 100.81}, "sites": [["La", "4g", 0, 0.3029, 0], ["Si", "4i", 0.2116, 0, 0.4194], ["O", "2c", 0, 0, 0.5], ["O", "4i", 0.3647, 0, 0.7146], ["O", "8j", 0.2344, 0.1415, 0.2347]], "relaxed_in": "r²SCAN", "starting_structure": "a calculated one from the Alexandria database"}, "ground_state": {"method": "r²SCAN", "program": "our DFT code", "energy_above_hull_meV_per_atom": 62, "magnetic_order": "none"}, "notes_on_the_results": {"notes": ["As the Fermi level rises through the gap, the defect's charge goes from +1 to −1. (+1/−1) lies 6.66 eV above the valence-band top and 1.47 eV below the conduction-band bottom. It takes more than one electron at once (negative U), and there the charge 0 lies 1.17 eV higher.", "Counting from the valence-band top, the study from r²SCAN's energies, in HSE06's gap of 6.2 eV, has (+1/−1) at 4.83 eV. That puts (+1/−1) 1.39 eV below HSE06's conduction-band bottom.", "At a charge of +1, it has 4 O at 1.52 to 1.57 Å, where Si had 4 O at 1.62 to 1.65 Å. At a charge of −1, it has 3 O at 1.62 Å, where Si had 4 O at 1.62 to 1.65 Å (of which 1 O is now 2.62 Å away), and lies 0.3 Å off the site, and one O atom has moved 1.4 Å off its site.", "At a charge of −1, DD-RSH-CAM leaves a force of 1.1 eV/Å, net of any in the perfect cell, on an atom, so that state might gain up to some tenths of an eV by relaxing.", "Much of the conduction-band bottom lies on La, whose 4f levels r²SCAN misplaces, so the defect's levels are less sure than usual.", "The remaining notes are on the crystal's structure and ground state.", "The crystal lies 62 meV per atom above another structure of this formula, in space group P4_1."]}, "run_times": {"this_property": ["Our DFT code, r²SCAN DFPT permittivity and Born charges with their ground state (11 atoms, 75 k-points, further k-points of its own for the field's response): 11 s on 16 vCPUs (AMD EPYC).", "Our DFT code, RPA@r²SCAN dielectric matrix at one q-point with its ground state (11 atoms, 3 k-points, 675 empty bands, 150 eV screening cutoff): 8 s on 16 vCPUs (Intel Xeon).", "Our DFT code, DD-RSH-CAM single point (11 atoms, 36 k-points): 27 s on 16 vCPUs (Intel Xeon).", "Our DFT code, DD-RSH-CAM's screened stand-in single point with band energies (11 atoms, 36 k-points, bands at 3 k-points): 61 s on 16 vCPUs (Intel Xeon).", "Our DFT code, r²SCAN single point (11 atoms, 75 k-points): 8 s on 4 vCPUs (AMD EPYC).", "Our DFT code, HSE06 single point with band energies (11 atoms, 36 k-points, bands at 3 k-points): 42 s on 16 vCPUs (AMD EPYC).", "Our DFT code, r²SCAN single point with band energies (11 atoms, 135 k-points, bands at 4 k-points): 10 s on 4 vCPUs (AMD EPYC).", "Our DFT code, r²SCAN DFPT Γ-point phonons, permittivity and Born charges with their ground state (11 atoms, 75 k-points, further k-points of its own for the field's response): 17 s on 16 vCPUs (AMD EPYC).", "pydefect, finite-size charge corrections, 21 runs: 2 to 3 s each on 4 vCPUs, summing to 48 s.", "Its runs, timed or not, include those on the perfect crystal, and the semilocal search for the defect's structures."]}}